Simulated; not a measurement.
{"formula": "NbFe4Ir", "space_group": "F-43m", "property": "band gap", "method": {"name": "HSE06, without phonons or spin–orbit coupling", "program": "dft", "known_error": "In our tests HSE06 closed several narrow gaps, of up to 0.3 eV, and an optical one of 0.75 eV. A zero can also be false where the real crystal has a lower symmetry."}, "notes": ["The remaining notes are on the crystal's structure and ground state.", "r²SCAN puts the magnetic metals Cr, Fe and Co too low in energy beside many of their compounds, so one that has been made can seem unstable, most of all where that element is among its competing phases.", "r²SCAN can give a metal moments that are too large, or that the real one lacks, and can choose the wrong order."], "values": {"band_gap_eV": 0.0}, "structure": {"cell": {"a": 6.784}, "sites": [["Nb", "4a", 0, 0, 0], ["Fe", "16e", 0.6248, 0.6248, 0.6248], ["Ir", "4c", 0.25, 0.25, 0.25]], "relaxed_in": "r²SCAN", "starting_structure": "a calculated one from the Alexandria database"}, "ground_state": {"method": "r²SCAN", "program": "dft", "energy_above_hull_meV_per_atom": 67, "band_gap_eV": 0.0, "band_gap_with_spin_orbit_eV": 0.0, "magnetic_order": "ferrimagnetic"}, "notes_on_the_results": {"notes": ["Neither spin has a gap at the Fermi level in HSE06."]}, "run_times": {"this_property": ["HSE06 single point with band energies (6 atoms, 6×6×6 k-mesh, bands at 6 k-points, spin-polarised): 42 s on 16 vCPUs (AMD EPYC).", "HSE06 single point (6 atoms, 6×6×6 k-mesh, spin-polarised): 30 s on 16 vCPUs (AMD EPYC).", "Together these used 19 vCPU-minutes."]}}